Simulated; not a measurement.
{"formula": "YCuAu", "space_group": "P-6m2", "property": "plasma frequency and Fermi velocity", "method": {"name": "r²SCAN", "program": "The DFT code and BoltzTraP2 26.3.1", "known_error": "In our tests on 28 metals, its plasma frequencies missed the measured ones by 13% in the median and were mostly too high, most of all in the magnets Fe and FeSn, at 1.7 and 2.6 times the measured."}, "notes": ["BoltzTraP2 interpolated the bands from 672 irreducible k-points. The sums over the Fermi surface are at 300 K, without spin–orbit coupling. The plasma frequency is Drude's, unscreened. All electrons are taken to have one mean free path λ, which isn't calculated. Correlations that make electrons heavier are left out."], "values": {"plasma_frequency_eV": 5.41, "rms_fermi_velocity_1e5_m_per_s": 6.64, "resistivity_times_mean_free_path_1e-16_ohm_m2": 11.8, "lowest_plasma_frequency_eV": 4.32, "highest_plasma_frequency_eV": 5.87, "resistivity_times_mean_free_path_along_best_axis_1e-16_ohm_m2": 10.3, "resistivity_times_mean_free_path_along_worst_axis_1e-16_ohm_m2": 16.7}, "structure": {"cell": {"a": 4.414, "c": 3.554}, "sites": [["Y", "1a", 0, 0, 0], ["Cu", "1d", "1/3", "2/3", 0.5], ["Au", "1f", "2/3", "1/3", 0.5]], "relaxed_in": "r²SCAN", "starting_structure": "a calculated one from the Alexandria database"}, "ground_state": {"method": "r²SCAN", "program": "dft", "energy_above_hull_meV_per_atom": 53, "magnetic_order": "none"}, "notes_on_the_results": {"notes": ["The plasma frequency is 5.87 eV in the ab plane and 4.32 along c, with a root mean square of 5.41. On their own k-mesh, these sums have 0.51 states per eV and atom at the Fermi level.", "The resistivity times λ is 10.3 × 10⁻¹⁶ Ω m² in the ab plane and 16.7 along c, with a harmonic mean of 11.8."]}, "run_times": {"this_property": ["r²SCAN single point with band energies, 5 runs (3 atoms, 891 k-points): from 10 s (bands at 112 k-points) to 18 s (bands at 320 k-points) on 4 vCPUs (AMD EPYC), summing to 70 s.", "BoltzTraP2, band interpolation and Boltzmann transport, 3 runs (3 atoms, 4 bands): from 10 s (672 irreducible k-points) to 13 s (112 irreducible k-points) on 4 vCPUs (AMD EPYC), summing to 35 s.", "Together these used 7.0 vCPU-minutes."]}}